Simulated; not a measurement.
{"formula": "Sr3Nb2O8", "space_group": "R-3m", "property": "electric field gradients and quadrupole couplings", "method": {"name": "r²SCAN", "program": "dft", "known_error": "In our tests on 74 crystals, 83 quadrupole couplings of various elements lay typically 10% from the measured ones, and within 25% four times in five, though small ones can be far off."}, "notes": ["The gradients are for atoms at rest. Vzz is the tensor's principal value of largest size. A coupling is the size of eQVzz/h, for the isotope's tabulated quadrupole moment Q (Stone, IAEA, INDC(NDS)-0833, 2021). A site's number counts its element's sites in the structure's order.", "The remaining notes are on the crystal's structure and ground state.", "In a wide-gap oxide of Ti, V, Nb, Ta, Mo or W, the gap in r²SCAN is typically 0 to 15% below the measured edge of absorption, by our tests."], "caution": "Some of these results are doubtful; see the notes after them.", "values": {"sites": {"Sr1": {"Vzz_1e21_V_per_m2": -12.6, "asymmetry": 0.0, "isotope": "87Sr", "quadrupole_coupling_size_MHz": 93.2, "highest_NQR_line_MHz": 15.5}, "Sr2": {"Vzz_1e21_V_per_m2": -15.4, "asymmetry": 0.0, "isotope": "87Sr", "quadrupole_coupling_size_MHz": 114, "highest_NQR_line_MHz": 19.0}, "Nb": {"Vzz_1e21_V_per_m2": 0.42, "asymmetry": 0.0, "Vzz_axis": "along c (towards a neighbouring O)", "isotope": "93Nb", "quadrupole_coupling_size_MHz": 3.26, "highest_NQR_line_MHz": 0.543}, "O1": {"Vzz_1e21_V_per_m2": -1.06, "asymmetry": 0.0, "isotope": "17O", "quadrupole_coupling_size_MHz": 0.654, "highest_NQR_line_MHz": 0.196}, "O2": {"Vzz_1e21_V_per_m2": 1.12, "asymmetry": 0.87, "isotope": "17O", "quadrupole_coupling_size_MHz": 0.694, "highest_NQR_line_MHz": 0.187}}}, "structure": {"cell": {"a": 5.927, "c": 20.098}, "sites": [["Sr", "3a", 0, 0, 0], ["Sr", "6c", 0, 0, 0.1945], ["Nb", "6c", 0, 0, 0.404], ["O", "6c", 0, 0, 0.3131], ["O", "18h", 0.1629, 0.8371, 0.1008]], "relaxed_in": "r²SCAN", "starting_structure": "a calculated one from the Alexandria database"}, "ground_state": {"method": "r²SCAN", "program": "dft", "energy_above_hull_meV_per_atom": 62, "magnetic_order": "none"}, "notes_on_the_results": {"notes": ["By Löwdin's projections, Nb's d orbitals hold 3.24 electrons, and dxy + dx²−y² − (dxz + dyz)/2 − dz² is −0.01, with z along the axis of Vzz. These counts move charge from anions to cations, so they compare only between sites with like neighbours, and to about 0.03 electron. A positive imbalance makes Vzz more positive, but uneven p orbitals, which aren't counted, often outweigh it.", "Where the asymmetry is near 1, Vzz's sign and axis say little."]}, "run_times": {"this_property": ["r²SCAN single point with electric field gradients (13 atoms, 200 k-points): 8 s on 4 vCPUs (AMD EPYC).", "r²SCAN single point (13 atoms, 200 k-points): 9 s on 4 vCPUs (AMD EPYC).", "Together these used 68 vCPU-seconds."]}}